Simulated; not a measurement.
{"formula": "Hf2TiS6", "space_group": "C2/m", "property": "phonon spectrum", "method": {"name": "harmonic phonons by finite displacements in r²SCAN+rVV10", "program": "The DFT code for the forces and phonopy 4.13 for the interpolation, with our own scripts for the force constants and sums", "known_error": "In our tests of r²SCAN on insulators without moments, the highest optical frequency at Γ, without any longitudinal shift, was typically 1.3% from the measured one (91 crystals) and the entropy at 298 K 1.2% (62), with nine in ten within about 6 and 4%, but one soft polar mode was 30% too low."}, "notes": ["The force constants are from frozen waves at 6 distinct wavevectors, on a superlattice that is at least 7 Å across.", "The LO–TO splitting is from Born charges and ε∞ found by perturbation theory with r²SCAN.", "The optical frequencies at Γ are without the shift of the longitudinal modes.", "The sums over the modes are given whether or not the crystal survives to each temperature, and leave out anharmonicity and thermal expansion.", "An instability between the calculated wavevectors could be missed, as could a weak one to a uniform strain.", "The Debye temperature is that of a Debye spectrum with the same mean frequency, and can lie far from the usual one, which rests on the sound waves.", "The dispersion's lines are in the reciprocal axes of the conventional cell, and run from Γ up to the wave that doubles the primitive cell. A point with * is interpolated, which is least sure for the lowest branches, and can make a real mode imaginary. At ζ = 0 the longitudinal modes have their shift for that direction. On a superlattice under 10 Å across, a low mode with * can be off by half or more, as one was in our test of HfVGe.", "Wavevectors q are in the reciprocal axes of the conventional cell.", "The values leave out spin–orbit coupling."], "caution": "Some of these results are doubtful; see the notes after them.", "structure": {"cell": {"a": 13.21, "b": 3.564, "c": 8.495, "beta": 105.65}, "sites": [["Hf", "4i", 0.3342, 0, 0.6719], ["Ti", "2a", 0, 0, 0], ["S", "4i", 0.0262, 0, 0.2949], ["S", "4i", 0.306, 0, 0.3623], ["S", "4i", 0.3689, 0, 0.9778]], "relaxed_in": "r²SCAN+rVV10", "starting_structure": "a calculated one from the Alexandria database"}, "values": {"has_imaginary_modes": false, "highest_frequency_cm-1": 363, "optical_frequencies_at_gamma_cm-1": [47, 52, 76, 83, 123, 132, 136, 190, 192, 210, 229, 254, 256, 264, 265, 268, 296, 306, 311, 321, 328, 341, 346, 347], "highest_longitudinal_frequency_at_gamma_cm-1": 363, "frequencies_at_zone_boundary_cm-1": {"q = (1, 0, 1/2)": [25, 25, 49, 50, 57, 76, 84, 128, 138, 142, 195, 196, 213, 227, 252, 261, 261, 265, 266, 291, 302, 314, 324, 329, 342, 355, 360], "q = (0, 0, 1/2)": [32, 35, 44, 49, 66, 76, 84, 101, 132, 176, 188, 215, 228, 249, 262, 264, 266, 274, 286, 305, 308, 311, 320, 334, 339, 347, 362], "q = (1/2, 1/2, 1/2)": [41, 59, 60, 83, 101, 131, 150, 168, 200, 204, 228, 232, 236, 251, 255, 265, 266, 279, 288, 298, 302, 313, 318, 327, 335, 341, 344], "q = (1/2, 1/2, 0)": [41, 58, 59, 82, 100, 131, 150, 166, 197, 203, 231, 232, 235, 250, 255, 265, 266, 276, 289, 300, 305, 312, 318, 324, 334, 341, 346], "q = (1, 0, 0)": [44, 45, 46, 52, 69, 78, 83, 99, 136, 181, 192, 218, 226, 250, 261, 263, 264, 272, 274, 291, 312, 313, 330, 331, 336, 343, 357]}, "dispersion_cm-1": {"(ζ, 0, 0)": {"ζ = 0": [0, 0, 0, 47, 52, 76, 84, 123, 132, 173, 192, 210, 229, 254, 256, 257, 264, 267, 268, 296, 311, 317, 321, 329, 345, 346, 355], "ζ = 1/2*": [27, 31, 47, 49, 50, 73, 81, 119, 129, 179, 192, 213, 228, 246, 256, 263, 266, 269, 271, 296, 311, 319, 321, 332, 341, 345, 356], "ζ = 1": [44, 45, 46, 52, 69, 78, 83, 99, 136, 181, 192, 218, 226, 250, 261, 263, 264, 272, 274, 291, 312, 313, 330, 331, 336, 343, 357]}, "(0, ζ, 0)": {"ζ = 0": [0, 0, 0, 52, 76, 83, 89, 132, 136, 176, 190, 210, 229, 254, 256, 263, 265, 268, 296, 306, 311, 321, 328, 329, 341, 346, 347], "ζ = 1/2*": [42, 58, 59, 88, 95, 130, 150, 166, 202, 203, 224, 232, 235, 248, 258, 262, 268, 275, 290, 298, 307, 313, 318, 324, 335, 341, 345], "ζ = 1": [44, 45, 46, 52, 69, 78, 83, 99, 136, 181, 192, 218, 226, 250, 261, 263, 264, 272, 274, 291, 312, 313, 330, 331, 336, 343, 357]}, "(0, 0, ζ)": {"ζ = 0": [0, 0, 0, 47, 52, 76, 84, 123, 132, 173, 192, 210, 229, 254, 256, 264, 264, 268, 295, 296, 307, 311, 321, 329, 344, 346, 363], "ζ = 1/4*": [18, 28, 45, 48, 49, 72, 80, 121, 127, 174, 190, 213, 229, 250, 259, 264, 267, 270, 290, 300, 306, 314, 319, 332, 343, 346, 363], "ζ = 1/2": [32, 35, 44, 49, 66, 76, 84, 101, 132, 176, 188, 215, 228, 249, 262, 264, 266, 274, 286, 305, 308, 311, 320, 334, 339, 347, 362]}}, "density_of_states": {"bin_width_cm-1": 20, "percent_of_modes": [0, 1, 8, 6, 6, 2, 3, 3, 4, 4, 5, 7, 8, 11, 7, 11, 10, 6, 0]}, "mean_frequency_cm-1": 219, "mean_frequency_by_element_cm-1": {"Hf": 111, "Ti": 187, "S": 261}, "debye_temperature_of_the_mean_frequency_K": 421, "widest_gap_cm-1": 0, "zero_point_energy_meV_per_atom": 40.8, "vibrational_free_energy_meV_per_atom": {"50 K": 40, "100 K": 37, "200 K": 22, "298 K": -3, "600 K": -122, "1000 K": -337}, "vibrational_entropy_J_per_K_mol_atoms": {"50 K": 3.2, "100 K": 9.0, "200 K": 20.2, "298 K": 28.7, "600 K": 45.2, "1000 K": 57.7}, "isochoric_heat_capacity_J_per_K_mol_atoms": {"50 K": 5.2, "100 K": 12.1, "200 K": 19.9, "298 K": 22.4, "600 K": 24.3, "1000 K": 24.7}, "isochoric_specific_heat_at_298_K_J_per_g_K": 0.338, "mean_on_site_force_constant_N_per_m": {"Hf": 191, "Ti": 131, "S": 137}, "rms_displacement_along_one_axis_at_298_K_Å": {"Hf": 0.094, "Ti": 0.132, "S": 0.088}, "rms_displacement_along_one_axis_at_0_K_Å": {"Hf": 0.035, "Ti": 0.055, "S": 0.049}, "rms_displacement_by_axis_at_298_K_Å": {"Hf": {"a": 0.107, "b": 0.074, "c": 0.106}, "Ti": {"a": 0.167, "b": 0.125, "c": 0.109}, "S": {"a": 0.093, "b": 0.082, "c": 0.09}}}, "ground_state": {"method": "r²SCAN+rVV10", "program": "dft", "energy_above_hull_meV_per_atom": 14, "magnetic_order": "none"}, "notes_on_the_results": {"notes": ["The zone's boundary is listed only where a wave doubles the cell. The softest mode there has 58% of its kinetic energy on Hf, 25% on S and 17% on Ti, and moves the atoms mostly along b. Ti moves furthest.", "The spectrum has no gap wider than 6 cm⁻¹.", "The displacements are rough, since they rest on long waves that slide layers, chains or molecules past one another.", "The remaining notes are on the crystal's structure and ground state.", "At its size, the gap in r²SCAN+rVV10 is typically 20 to 40% too narrow, by our tests, and can be under half the real one."]}, "run_times": {"this_property": ["r²SCAN+rVV10 single point, 81 runs: from 11 s (9 atoms, 288 k-points) to 44 s (18 atoms, 144 k-points) on 16 vCPUs, summing to 38 min.", "r²SCAN DFPT permittivity and Born charges with their ground state (9 atoms, 225 k-points, further k-points of its own for the field's response): 39 s on 16 vCPUs (AMD EPYC).", "phonopy, phonon spectrum and thermal properties from given force constants (9 atoms): 4 s on 4 vCPUs (AMD EPYC).", "phonopy, phonon density of states from given force constants (9 atoms): 2 s on 4 vCPUs (AMD EPYC).", "phonopy, phonon dispersion from given force constants (9 atoms): 2 s on 4 vCPUs (AMD EPYC).", "Together these used 10 vCPU-hours."]}}